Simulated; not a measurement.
{"formula": "Zr11VO24", "space_group": "Pmm2", "property": "spontaneous polarisation and its reversal", "method": {"name": "r²SCAN+U (U = 1 eV on V), by the Berry phase along a path from a relaxed non-polar structure, at 0 K", "program": "The DFT code, with our own scripts for that structure, the path, the branch and the barrier", "known_error": "In our tests on 22 ferroelectric phases, the polarisation at 0 K was typically 28% from the one measured at finite temperature and usually too high, by half or more in all five with barriers under 5 meV per atom. At worst it was 6.6 times the measured one in SrBi₂Ta₂O₉ and 3.5 times in Sn₂P₂S₆, or 1.9 and 2.3 times other published values, which we took up only after seeing those misses. No measurement tests the barrier or the field."}, "notes": ["The polarisation by this route is the change from the reference, a non-polar structure halfway to the reversed crystal, on the one branch that the Berry phase follows over 8 points of a path from there to the crystal, which are interpolated and not relaxed. It is the charge that this route carries, and one that moves other atoms, or turns whole molecules, can give another size or the opposite sign.", "The reference is the top of the path. Another route could be easier.", "References were sought only in the crystal's primitive cell. An antipolar order that needs a larger cell wasn't tried, and could lie far lower, even below the crystal.", "The remaining notes are on the crystal's structure and ground state.", "r²SCAN+U can choose the wrong magnetic order, or give one to a crystal that really has none.", "A U can give moments to a compound with one d electron that really has none, as it does the metal SrVO₃, and VO₂, whose ions really pair."], "caution": "Some of these results are doubtful; see the notes after them.", "values": {"spontaneous_polarisation_μC_per_cm2": null, "switching_barrier_upper_bound_meV_per_atom": 57.9, "polar_well_depth_upper_bound_meV_per_atom": null, "ideal_switching_field_upper_bound_MV_per_cm": null, "polarisation_by_this_route_μC_per_cm2": 2.5, "its_components_along_the_axes_μC_per_cm2": {"c": -2.5}, "quanta_between_branches_μC_per_cm2": {"c": 20.8}, "shifts_along_the_polarisation_Å": {"Zr1": -0.14, "Zr2": 0.05, "Zr3": 0.06, "Zr4": 0.01, "Zr5": -0.02, "V": 0.16, "O1": 0.3, "O2": 0.36, "O3": 0.36, "O4": 0.32, "O5": -0.47, "O6": -0.38, "O7": 0.18, "O8": 0.24, "O9": 0.33, "O10": 0.37, "O11": -0.24, "O12": -0.23}, "reference_band_gap_eV": 0.99, "reference_energy_above_the_crystal_meV_per_atom": null, "reference_structure": {"space_group": "Pmmm", "cell": {"a": 5.062, "b": 7.161, "c": 10.746}, "sites": [["Zr", "1a", 0, 0, 0], ["Zr", "2p", 0.5, 0.2508, 0.5], ["Zr", "2q", 0, 0, 0.3318], ["Zr", "2r", 0, 0.5, 0.3313], ["Zr", "4v", 0.5, 0.2535, 0.1634], ["V", "1e", 0, 0.5, 0], ["O", "2j", 0.2489, 0, 0.5], ["O", "2l", 0.2497, 0.5, 0.5], ["O", "4w", 0.2519, 0, 0.1636], ["O", "4x", 0.2429, 0.5, 0.1616], ["O", "4y", 0.2423, 0.2582, 0], ["O", "8A", 0.2508, 0.2508, 0.3318]]}}, "structure": {"cell": {"a": 7.225, "b": 10.686, "c": 5.226}, "sites": [["Zr", "1a", 0, 0, 0], ["Zr", "2f", 0.2555, 0.5, 0.4642], ["Zr", "2g", 0, 0.3344, 0.9618], ["Zr", "2h", 0.5, 0.3257, 0.9707], ["Zr", "4i", 0.2472, 0.1671, 0.4772], ["V", "1c", 0.5, 0, 0.9427], ["O", "1b", 0, 0.5, 0.1656], ["O", "1b", 0, 0.5, 0.6552], ["O", "1d", 0.5, 0.5, 0.1536], ["O", "1d", 0.5, 0.5, 0.6616], ["O", "2e", 0.2094, 0, 0.3048], ["O", "2e", 0.2686, 0, 0.8044], ["O", "2g", 0, 0.1573, 0.6864], ["O", "2g", 0, 0.1771, 0.1804], ["O", "2h", 0.5, 0.1447, 0.1534], ["O", "2h", 0.5, 0.1729, 0.6595], ["O", "4i", 0.2469, 0.333, 0.7689], ["O", "4i", 0.267, 0.3306, 0.2686]], "relaxed_in": "r²SCAN+U (U = 1 eV on V)", "starting_structure": "a calculated one from the Alexandria database"}, "ground_state": {"method": "r²SCAN+U", "program": "dft", "energy_above_hull_meV_per_atom": 41, "magnetic_order": "ferromagnetic", "kind_of_order_is_decided_in_this_method": false}, "notes_on_the_results": {"notes": ["The polarisation is given as this route's and not as the crystal's, since the route carries so little charge for its barrier that a field is unlikely to drive it.", "Relaxed with its symmetry held, the reference came out 57.9 meV per atom above the crystal. It is given with its own axes, origin and order of sites.", "The shifts of the crystal's sites run from the reference to the crystal, and are measured from the mean of the O atoms. The largest shift in any direction is 0.58 Å, of O.", "No switching field is given, since the polarisation, as interpolated over 4 even steps, grows only slowly along part of the path, or falls there.", "The path has a gap at every point that was calculated.", "With a U this crystal's electrons have several states, which weren't searched again in the reference. That could therefore lie lower, so its energy, the well's depth and the field aren't given as values. Where a reference slides back into the crystal, it is relaxed again from a symmetric filling of the orbitals, which can leave it tens of meV per atom too high.", "The remaining notes are on the crystal's structure and ground state.", "Another structure of this formula, one from the Materials Project in space group P1, lies 20 meV per atom below the crystal.", "The magnetic order is undecided, since the lowest states are too close to rank with confidence.", "The gap depends on the order: in r²SCAN+U and on the same k-points, another state, with opposed spins and no net moment, has a gap that is 0.10 eV wider."]}, "run_times": {"this_property": ["r²SCAN+U relaxation (36 atoms, 36 k-points, spin-polarised, 7 steps): 43 s on 16 vCPUs (AMD EPYC).", "r²SCAN+U single point (36 atoms, 108 k-points, spin-polarised): 35 s on 16 vCPUs (AMD EPYC).", "r²SCAN+U single point with band energies, 3 runs (36 atoms, 108 k-points, spin-polarised): from 32 s (bands at 6 k-points) to 61 s (bands at 63 k-points) on 16 vCPUs (AMD EPYC), summing to 2.4 min.", "r²SCAN+U single point with Berry-phase polarisation, 8 runs (36 atoms, 60 k-points, spin-polarised): 28 to 37 s each on 16 vCPUs (AMD EPYC), summing to 4.3 min.", "Together these used 2.1 vCPU-hours."]}}